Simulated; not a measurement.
{"formula": "Fe2Pd9Sn", "space_group": "P4/mmm", "property": "Mössbauer parameters", "of": {"nucleus": "119Sn"}, "method": {"name": "r²SCAN", "program": "dft", "known_error": "In our tests its isomer shifts missed 27 measured ones by 0.12 mm/s on average, and its splittings were typically a quarter off, and too large for tin(II)."}, "notes": ["The parameters are for atoms at rest. Velocities are for the γ ray of 23.87 keV. The splitting has the sign of eQVzz, for the excited level's tabulated quadrupole moment Q of −132 mb (Stone, IAEA, INDC(NDS)-0833, 2021).", "The hyperfine field rests on the calculated magnetic order, leaves out its orbital and dipolar parts, and isn't given as a value. At Sb in Pd₂MnSb it was 15% too large (Phys. Rev. C 13, OSTI 7362589).", "The isomer shift is against CaSnO₃ or SnO₂, from the density at the nucleus by a straight line that is fitted to the measured shifts of 27 sites. How well it ranks similar crystals hasn't been tested.", "Spin–orbit coupling is left out, which can move the gradients at and beside Sn. In our tests it moved some heavy elements' by next to nothing, and Bi's in Bi₂Se₃ by over half.", "The gradients are those of the magnetic state, whose order, uneven filling of the orbitals or slight distortion can give a site a gradient or an asymmetry that the structure's symmetry forbids.", "The remaining notes are on the crystal's structure and ground state.", "r²SCAN puts the magnetic metals Cr, Fe and Co too low in energy beside many of their compounds, so one that has been made can seem unstable, most of all where that element is among its competing phases.", "r²SCAN can give a metal moments that are too large, or that the real one lacks, and can choose the wrong order."], "caution": "The crystal's structure or ground state is in some doubt; see the notes after the results.", "values": {"sites": {"Sn": {"isomer_shift_mm_per_s": 1.64, "quadrupole_splitting_mm_per_s": -0.01, "Vzz_1e21_V_per_m2": 0.089, "asymmetry": 0, "Vzz_axis": "along c", "contact_hyperfine_field_T": null}}}, "structure": {"cell": {"a": 3.922, "c": 11.659}, "sites": [["Fe", "2g", 0, 0, 0.3377], ["Pd", "1c", 0.5, 0.5, 0], ["Pd", "2e", 0, 0.5, 0.5], ["Pd", "2h", 0.5, 0.5, 0.3378], ["Pd", "4i", 0, 0.5, 0.1761], ["Sn", "1a", 0, 0, 0]], "relaxed_in": "r²SCAN", "starting_structure": "a calculated one from the Alexandria database"}, "ground_state": {"method": "r²SCAN", "program": "dft", "energy_above_hull_meV_per_atom": 17, "magnetic_order": "ferromagnetic", "kind_of_order_is_decided_in_this_method": false}, "notes_on_the_results": {"notes": ["At Sn the calculation gives a contact hyperfine field of +7.9 T, counted as positive along the crystal's net spin moment.", "By Löwdin's projections, Sn's valence shell holds 1.41 s and 2.56 p electrons, of which the p orbital along the axis of Vzz holds 0.88 electrons, and the two across it 0.84 each on average. These counts move charge from anions to cations, so they compare only between sites with like neighbours, and to about 0.03 electron. In our tests an imbalance of under 0.2 electron followed the gradient poorly. In a few test crystals an s electron was worth about +3.6 mm/s of shift, and a p electron −0.4.", "The remaining notes are on the crystal's structure and ground state.", "The magnetic order is undecided, since the lowest states are too close to rank with confidence."]}, "run_times": {"this_property": ["r²SCAN single point with electric field gradients, 2 runs (12 atoms, spin-polarised): 33 s (486 k-points) and 56 s (1,024 k-points) on 16 vCPUs (AMD EPYC).", "r²SCAN single point (12 atoms, 648 k-points, spin-polarised): 45 s on 16 vCPUs (AMD EPYC).", "Together these used 36 vCPU-minutes."]}}